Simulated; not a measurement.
{"formula": "Tl2MnF6", "space_group": "Fm-3m", "property": "orbital make-up of the electronic states", "method": {"name": "r²SCAN+U (U = 1.7 eV on Mn), with Löwdin's projections of the states", "program": "our DFT code", "known_error": "In our tests on eleven compounds of Cr to Ni, VASP's U, which acts on other orbitals than our DFT code's, gave the d states 1 to 9 points more of the valence edge, in one made the lowest empty state another band's, and moved the d states' centre up by up to 0.4 eV and the anion's p down by up to 0.6 in the five where those were compared, while another choice of orbitals often changes a share by 10 to 60% of itself."}, "notes": ["Our DFT code projects the states on free atoms' orbitals, made orthogonal by Löwdin's method, and our own script averages over energy, so counts and shares are approximate.", "A shell's centre is the mean energy of the middle 80% of its filled states, over all its element's atoms, and its marks are the means around their 10% and 90% points. Its count includes its share of the bonds, so a formally empty shell has one too.", "What a shell has below the lowest energy that is counted, as in the 2s bands of N, O and F, is left out, so its count can be short.", "Energies are from the valence-band top, and states are counted down to −12 eV, or −17 for Tl 6s. A shell may have gaps between its marks, so its centre is a mean and needn't be a level. Weight in a distant band can pull a mark far out, and the centre too.", "The U lowers the filled states of the shell that it acts on and raises the empty ones, so these figures depend on its size.", "The shares of the highest filled and the lowest empty state are means over any states that are degenerate with them. Those within 0.3 eV can differ, since a flatter band nearby can outweigh that state.", "The rest of the states lies in shells that aren't named, such as most elements' outer s, or in no orbital, as between the atoms. Most metals' empty p shells aren't projected on, so their neighbours' counts and shares take in part of that weight.", "These states are calculated without spin–orbit coupling, which would split Tl 6p.", "The remaining notes are on the crystal's structure and ground state.", "In our tests on five chlorides and bromides, the gap in r²SCAN with a U was up to 1.5 eV too narrow. We have tested no fluoride, whose gap may be several eV too narrow.", "r²SCAN+U can choose the wrong magnetic order, or give one to a crystal that really has none."], "structure": {"cell": {"a": 8.488}, "sites": [["Tl", "8c", 0.25, 0.25, 0.25], ["Mn", "4a", 0, 0, 0], ["F", "24e", 0.2137, 0, 0]], "relaxed_in": "r²SCAN+U (U = 1.7 eV on Mn)", "starting_structure": "a calculated one, made by putting other elements into a structure from the Materials Project or the Crystallography Open Database and relaxing it with the learned potential PET-OMat"}, "values": {"filled_shells": {"Tl 6s": {"electrons_per_atom": 1.9, "centre_eV": -1.44, "lower_mark_eV": -4.2, "upper_mark_eV": -0.2}, "Tl 6p": {"electrons_per_atom": 0.4, "centre_eV": -2.91, "lower_mark_eV": -4.7, "upper_mark_eV": -1.2}, "Mn 3d": {"electrons_per_atom": 4.6, "centre_eV": -4.26, "lower_mark_eV": -5.6, "upper_mark_eV": -1.4}, "F 2p": {"electrons_per_atom": 5.5, "centre_eV": -2.86, "lower_mark_eV": -4.7, "upper_mark_eV": -1.5}}, "shares_within_0.3_eV_of_the_valence_band_top_percent": {"Tl 6s": 56, "F 2p": 38, "Mn 3d": 5, "Tl 6p": 1, "the rest": 1}, "shares_within_0.3_eV_of_the_conduction_band_bottom_percent": {"Mn 3d": 58, "F 2p": 37, "Tl 6p": 1, "the rest": 4}, "shares_of_the_highest_filled_state_percent": {"Tl 6s": 52, "F 2p": 42, "Mn 3d": 5, "the rest": 1}, "shares_of_the_lowest_empty_state_percent": {"Mn 3d": 58, "F 2p": 32, "Tl 6p": 5, "the rest": 5}}, "ground_state": {"method": "r²SCAN+U", "program": "our DFT code", "energy_above_hull_meV_per_atom": 6, "magnetic_order": "antiferromagnetic"}, "notes_on_the_results": {"notes": ["The remaining notes are on the crystal's structure and ground state.", "The crystal lies 6 meV per atom above another structure of this formula, one from our own calculations in space group P-3m1."]}, "run_times": {"this_property": ["Our DFT code, r²SCAN+U single point with density of states (18 atoms, 48 k-points, 567-point k-mesh for the density of states, spin-polarised): 36 s on 16 vCPUs (Intel Xeon)."]}}